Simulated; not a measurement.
{"fragment": "CH3C(O)CHC(CH2)O", "formula": "C5H6O2", "face": "Ni(111)", "about": "Part of a network of reactions for the thermal atomic layer deposition of Ni on itself. The slab was cut from the crystal at rev-vdW-DF2's lattice (a = 3.497 Å), and is 6.1 Å thick, with its lowest 50% of atoms held. It's a magnet in rev-vdW-DF2, with up to 0.7 μB on an atom, and the learned potentials that proposed its structures take no spin. In rev-vdW-DF2's tests of this slab with Cl, CO and an adatom, a finer k-mesh than the energies' moved an energy of adsorption by up to 0.01 eV (0.8%), a wider cell (where the site was the same) by 0.007 eV (0.4%), and more held layers by 0.01 eV (0.6%), where the percentages are of those energies' mean size. r²SCAN+rVV10 makes the clean slab a stronger magnet than rev-vdW-DF2 does (0.81 μB an atom against 0.65), and can stand apart on it: counted from CH₄ and H₂, it puts a C atom 0.48 eV higher, against at most 0.13 on the pure metals without spin.", "method": "Plane-wave PAW DFT. rev-vdW-DF2 made the structures and vibrations, from starts that learned potentials proposed, and r²SCAN+rVV10, optB88-vdW and RPBE are single points on those structures. optB88-vdW is close kin to rev-vdW-DF2, so their agreement shows little, and RPBE has no dispersion, so it binds large fragments too weakly. A star marks what is adsorbed. Each fragment is alone in its cell on a clean face, where a film that grows is crowded and rough. Energies are electronic, with no zero-point energy unless they say so. The slab is Ni64, with its lowest 32 atoms held, in a cell of 0.85 nm² by 22.5 Å, with a dipole correction. Its k-mesh is 2×2 shifted for structures and 3×3 shifted for energies, which are extrapolated from a Gaussian smearing of 0.2 eV. Each energy had a search for lower electronic states. rev-vdW-DF2's also tested for a magnet, and the other methods have spin only where it found one. Free molecules and solids were relaxed in rev-vdW-DF2 too, in cells and meshes of their own, and each method has one cutoff for them and the slab. Atoms count as bonded within 1.22 times the sum of their covalent radii plus 0.1 Å, and hollows of different stacking aren't told apart. Wavenumbers are with the slab held still, so by the reduced mass the stretch of a bond to one of its atoms is too low, by up to about half where that atom is much the lighter.", "search": "The learned potential PET-MAD relaxed 112 starts, which were made by docking it at random sites. It then tried 96 changes to the lowest. Another learned potential relaxed 144 more starts. DFT relaxed 5 of the proposed structures.", "known_errors": ["Against 9 binding energies of H, O and small molecules on Ru, Rh and Ir, derived from measurements, the mean absolute error was 0.33 eV (29% of the mean size) in rev-vdW-DF2, 0.49 (43%) in r²SCAN+rVV10, 0.33 (29%) in optB88-vdW and 0.29 (25%) in RPBE. In rev-vdW-DF2, all of them were too strong. RPBE's error is mostly that of NH₃ and two alkanes, which it binds too weakly or not at all. In rev-vdW-DF2, 7 differences between them of over 0.2 eV (0.61 on average) were 25% off, and 100% had the right sign. So rev-vdW-DF2 missed our pass mark (0.2 eV and 25%, with differences under 50% off and 85% right in sign). Trends between faces are barely tested. No measured case had a halogen, a precursor or a large ligand, or was on Mo or a compound.", "A random 75 early fragments were searched again, about three times as hard and from another seed. In rev-vdW-DF2 that found a state over 0.1 eV lower (3% of a mean formation energy) in 6 of them, by at most 0.8 eV. The larger ones among them had had about 50 to 65 starts on PET-MAD, where later ones have 112."], "first_starts_that_became_something_else_on_PET-MAD": {"CH3C(O)CHCCH2* + O*": 1}, "formation_energy_eV": {"reaction": "5 CH4(g) + 2 H2O(g) → CH3C(O)CHC(CH2)O* + 9 H2(g)", "rev-vdW-DF2": 4.73, "r²SCAN+rVV10": 4.86, "optB88-vdW": 4.61, "RPBE": 7.34, "range": "2.73 eV, 51% of their mean size (0.25 eV without RPBE)", "signs": "agree"}, "in_rev-vdW-DF2": {"bonded": "C to 1 Ni (×3); O to 2 Ni; O to 1 Ni", "bonds_to_the_slab_Å": {"C1–Ni(s)": [2.06], "C4–Ni(s)": [2.01], "O5–Ni(s)": [2.02, 2.03], "C6–Ni(s)": [2.1], "O13–Ni(s)": [1.94]}, "own_bonds_Å": {"C1–C4": 1.44, "C4–O5": 1.36, "C4–C6": 1.47, "C6–C8": 1.43, "C8–C9": 1.51, "C8–O13": 1.3}, "bader_charge_e": -0.98, "bader_charges_e": {"C1": -0.19, "C4": 0.49, "O5": -1.03, "C6": -0.13, "C8": 0.7, "C9": 0.01, "O13": -1.1}, "work_function_eV": {"clean": 5.33, "with_it": 4.51}, "d_band_centre_of_the_bonded_atoms_when_clean_eV": -1.46, "moment_of_the_cell_μB": {"clean": 41.45, "with_it": 41.17}, "largest_move_of_a_slab_atom_Å": 0.17, "wavenumbers_cm-1": "76 103 109 141 177 230 255 294 306 326 385 395 508 528 587 594 729 787 841 896 916 958 983 987 1132 1203 1263 1340 1342 1374 1395 1411 1425 2925 2925 2985 3031 3042 3069", "poses_and_their_eV_above_it_on_the_structures_mesh": [["C to 1 Ni (×3); O to 2 Ni; O to 1 Ni", 0.0], ["C to 2 Ni; C to 1 Ni (×3); O to 2 Ni (×2)", 0.01], ["C to 1 Ni (×4); O to 2 Ni; O to 1 Ni", 0.07], ["C to 1 Ni (×4); O to 2 Ni; O to 1 Ni", 0.08]], "structure_Å": "C1 0.00 0.00 1.87; H2 0.93 0.35 2.33; H3 -0.90 0.59 2.13; C4 -0.23 -1.42 1.83; O5 -1.50 -1.87 1.63; C6 0.76 -2.48 2.09; H7 0.32 -3.38 2.54; C8 2.15 -2.26 2.31; C9 2.95 -3.25 3.13; H10 3.97 -3.33 2.74; H11 2.47 -4.24 3.15; H12 3.01 -2.86 4.16; O13 2.75 -1.15 2.00; Ni(s) 0.20 -0.78 -0.02; Ni(s) -1.14 -3.05 0.04; Ni(s) -2.35 -0.89 0.08; Ni(s) 1.39 -3.02 0.17; Ni(s) 2.70 -0.84 0.09"}, "run_times": ["a search for a fragment's poses with the learned potential PET-MAD (77 atoms): 592 s on 16 vCPUs (AMD EPYC).", "relaxations with a learned potential, and not DFT (77 atoms): 22 s on one shared H100.", "rev-vdW-DF2 relaxation of a slab, 6 runs (64 to 77 atoms): 78 to 783 s each on 16 vCPUs (AMD EPYC, Intel Xeon).", "rev-vdW-DF2 single point on a slab, with a search for lower electronic states, 4 runs (64 to 77 atoms): 134 to 500 s each on 16 vCPUs (AMD EPYC, Intel Xeon).", "r²SCAN+rVV10 single point on a slab, with a search for lower electronic states, 2 runs (64 to 77 atoms): 550 to 2,019 s each on 16 vCPUs (Intel Xeon).", "optB88-vdW single point on a slab, with a search for lower electronic states, 2 runs (64 to 77 atoms): 158 to 485 s each on 16 vCPUs (AMD EPYC, Intel Xeon).", "RPBE single point on a slab, with a search for lower electronic states, 2 runs (64 to 77 atoms): 128 to 316 s each on 16 vCPUs (AMD EPYC, Intel Xeon).", "rev-vdW-DF2 force constants of an adsorbate by finite differences in the DFT code, 3 runs (77 atoms): 473 to 1,995 s each on 16 vCPUs (AMD EPYC, Intel Xeon)."]}